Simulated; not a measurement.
{"formula": "Y2Mg2Ag", "space_group": "I4/mmm", "property": "Bader charges", "method": {"name": "r²SCAN, with Bader's analysis of the density", "program": "our DFT code", "known_error": "In our tests on over 100 crystals, our DFT code's and VASP's mean charges of an element differed by 0.01 e in the median, and by about 0.3 e at most, in perchlorates, where our DFT code's match a calculation with all the electrons."}, "notes": ["A Bader charge is not an oxidation state: in a salt it's usually smaller, and in an alloy it also counts how the atoms share the space.", "Our own script averages the atoms' charges, and gives any maximum of the density on a bond between two like atoms of a non-metal or metalloid to those atoms.", "Electrons between the atoms, as in an electride, count as an atom's unless the density has a maximum there."], "values": {"mean_charges_e": {"Y": 1.33, "Mg": -0.43, "Ag": -1.79}, "mean_basin_volumes_Å3": {"Y": 20.3, "Mg": 27.2, "Ag": 31.9}}, "structure": {"cell": {"a": 3.613, "c": 19.429}, "sites": [["Y", "4e", 0, 0, 0.4084], ["Mg", "4e", 0, 0, 0.2068], ["Ag", "2a", 0, 0, 0]], "relaxed_in": "r²SCAN", "starting_structure": "a calculated one from the Alexandria database"}, "ground_state": {"method": "r²SCAN", "program": "our DFT code", "energy_above_hull_meV_per_atom": 48, "magnetic_order": "none"}, "run_times": {"this_property": ["Our DFT code, r²SCAN single point with Bader charges (5 atoms, 675 k-points): 9 s on 4 vCPUs (AMD EPYC)."]}}